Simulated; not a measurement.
{"formula": "Ba4AgCuO6", "space_group": "Cmcm", "property": "relaxed structure and formation energy", "method": {"name": "r²SCAN+U (U = 3 eV on Cu)", "program": "dft", "known_error": "On oxides, oxysalts and halides of mono- and divalent Cu in our tests, each left out of the fit of its elements' energies, it missed measured formation enthalpies by 0.02 eV per atom on average. Its competing phases and elements may have used one too. Put on one zero, their energies agreed within 0.13 meV per atom in nine of ten, but about one magnetic run in fifty ended in another state."}, "notes": ["A learned potential took the relaxation's first steps, and DFT finished it. No distortion of lower symmetry was looked for, except any that an order of spins or orbitals brings, so the crystal may be unstable against one.", "The hull is built from a list of measured and predicted phases of these elements, in the same method. Most of those were relaxed by a learned potential and then loosely by DFT, which in a few left the potential's cell as it was.", "The energies of the metals with a U, and of O₂, F₂ and Cl₂, each have a shift that is fitted to measured formation enthalpies.", "A label such as Ba1 counts that element's sites, in the structure's order.", "The formation energy is relative to fcc Ag, bcc Ba, Cu's fitted energy and O₂'s fitted energy.", "Our list of phases has no other structure of this formula, so none was compared.", "In our tests on oxides, the gap in r²SCAN with a U missed measured ones by 0.5 eV on average, and was about as often too wide as too narrow."], "structure": {"cell": {"a": 13.138, "b": 5.704, "c": 11.314}, "sites": [["Ag", "4c", 0, 0.4271, 0.25], ["Ba", "8e", 0.3529, 0, 0], ["Ba", "8g", 0.1434, 0.9413, 0.25], ["Cu", "4a", 0, 0, 0], ["O", "8e", 0.1452, 0, 0], ["O", "8f", 0, 0.252, 0.6021], ["O", "8g", 0.1598, 0.4192, 0.25]], "relaxed_in": "r²SCAN+U (U = 3 eV on Cu)", "before_relaxation": {"source": "a guess, made by putting other elements into another crystal's structure, and relaxing or resizing it with learned potentials", "space_group": "Cmcm", "cell": {"a": 13.11, "b": 5.709, "c": 11.328}, "sites": [["Ag", "4c", 0, 0.4283, 0.25], ["Ba", "8e", 0.3532, 0, 0], ["Ba", "8g", 0.1437, 0.9428, 0.25], ["Cu", "4a", 0, 0, 0], ["O", "8e", 0.1455, 0, 0], ["O", "8f", 0, 0.2497, 0.6018], ["O", "8g", 0.16, 0.421, 0.25]]}}, "values": {"formation_energy_eV_per_atom": -2.189, "energy_above_hull_meV_per_atom": 0, "band_gap_eV": 1.32, "gap_is_direct": false, "least_direct_gap_eV": 1.44, "density_g_per_cm3": 6.4, "volume_Å3_per_atom": 17.66, "magnetic_order": "none", "dimensions_of_bonding": 3, "is_polar": false, "nearest_neighbours_Å": {"Cu–O": 1.84, "Ag–O": 2.1, "Ba–O": 2.59}, "neighbours": {"Ag": "4 O (2 at 2.10 and 2 at 2.48 Å, the nearest two 178° apart) [AgO₄, with angles of 85, 91 and 178°]", "Ba1 and Ba2": "7 O at 2.59 to 2.99 Å", "Cu": "4 O (2 at 1.84 and 2 at 1.91 Å) [CuO₄ square]", "O1": "1 Cu at 1.91 Å and 5 Ba (1 at 2.73 and 4 at 2.85 Å)", "O2": "1 Cu at 1.84 Å, 1 Ag at 2.48 Å and 4 Ba (2 at 2.66 and 2 at 2.75 Å)", "O3": "1 Ag at 2.10 Å and 5 Ba at 2.59 to 2.99 Å"}, "shortest_distances_of_other_pairs_Å": {"Ag–Ba": 3.35, "Ba–Cu": 3.42, "Ag–Cu": 3.73, "Ba–Ba": 3.77}, "lowest_mixture_of_other_formulas": [{"formula": "Ba2AgO3", "space_group": "Immm", "share_of_atoms": 0.5, "formation_energy_eV_per_atom": -2.118, "structure_is_by_analogy": true}, {"formula": "Ba2CuO3", "space_group": "Immm", "share_of_atoms": 0.5, "formation_energy_eV_per_atom": -2.245, "structure_is_from": "the Materials Project"}], "energy_above_that_mixture_meV_per_atom": -7}, "notes_on_the_results": {"notes": ["The relaxed crystal is itself among the listed phases, one built by analogy with a form of Ba₄AgAuO₆.", "No moments survive from a start with parallel spins.", "Occupations of the d shells' natural orbitals, out of 1 for each spin, with U = 3 eV on Cu: Cu, 1.00 × 2, 0.99, 0.97, 0.68 in both spins.", "The band gap is indirect, from a point near k = (0, 0.24, 0) to a point near k = (1, 0, 0.33). The least direct gap lies at a point near k = (0, 0.28, 0). Here k is in the reciprocal axes of the conventional cell."]}, "run_times": {"relaxation_and_ground_state": ["The learned potential PET-MAD, first guess at the structure, which DFT may not use (24 atoms): 10 s on 4 vCPUs (Intel Xeon).", "r²SCAN+U single point (24 atoms, 24 k-points, spin-polarised): 28 s on 4 vCPUs (AMD EPYC).", "r²SCAN+U single point (24 atoms, 120 k-points): 15 s on 16 vCPUs (AMD EPYC).", "r²SCAN+U relaxation (24 atoms, 24 k-points, 5 steps): 14 s on 16 vCPUs (AMD EPYC).", "r²SCAN+U single point with band energies, 3 runs (24 atoms, 120 k-points): from 13 s (bands at 10 k-points) to 22 s (bands at 51 k-points) on 16 vCPUs (AMD EPYC), summing to 55 s.", "Together these used 25 vCPU-minutes."]}}